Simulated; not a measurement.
{"formula": "BaCuSF", "space_group": "P4/nmm", "property": "point defect", "of": {"defect": "Mg on Cu's site"}, "method": {"name": "HSE06 supercell at one k-point, with the atoms held where r²SCAN left them after a search in PBEsol, and corrected for its size", "program": "VASP 6.6.1, with our DFT code for the band gap and the permittivities, and pydefect 0.10.1 for the correction", "known_error": "Twenty donors' levels were 0.13 eV from measured ones on average, but the eight deeper than 0.1 eV were 0.3 off and the worst 1.2."}, "notes": ["Charges from +1 to −1 were calculated, in a supercell of 64 atoms whose images lie 11.6 Å apart. There, at one mean-value k-point, away from Γ, VASP relaxed eleven defect structures with PBEsol, and then, with r²SCAN, the best at each charge that the defect held. A relaxation stops, often at its first step in the second functional, once it is predicted to gain under 4 meV more in the first or 8 meV in the second, and that gain is counted. One that runs out of steps may have up to 50 meV left. The size correction (after Kumagai and Oba) uses a static permittivity of 12.2 to 14.0 by axis.", "This Mg has its usual valence at a charge of +1, so at −1 the last electrons may be trapped on the host's atoms beside it, or lie in its own 3s shell. Only the nearest neighbours are listed, so longer bonds may be left out.", "The remaining notes are on the crystal's structure and ground state.", "r²SCAN puts Cu's and Ag's filled d levels too high, so such a compound's gap is typically 0.6 to 1.1 eV too narrow, and can close."], "caution": "Some of these results are doubtful; see the notes after them.", "structure": {"origin_choice": 2, "cell": {"a": 4.092, "c": 9.071}, "sites": [["Ba", "2c", 0.25, 0.25, 0.3209], ["Cu", "2a", 0.75, 0.25, 0], ["S", "2c", 0.25, 0.25, 0.8568], ["F", "2b", 0.75, 0.25, 0.5]], "relaxed_in": "r²SCAN", "starting_structure": "a calculated one from the Materials Project"}, "values": {"host_band_gap_eV": 2.76, "stable_charges": [1, -1], "further_charges_may_be_stable": true, "transition_levels": [{"charges": "+1/-1", "above_valence_band_eV": 2.64, "below_conduction_band_eV": 0.12}]}, "ground_state": {"method": "r²SCAN", "program": "our DFT code", "energy_above_hull_meV_per_atom": 0, "magnetic_order": "none"}, "notes_on_the_results": {"notes": ["VASP then ran HSE06 on four of the defect's structures and on the perfect cell, with the atoms held. Those are the states that were stable in r²SCAN or might become so, and the hybrid hasn't tested any other charge. The valence-band top is the perfect cell's highest level, moved by r²SCAN's step from its k-point to the true top, and the gap of 2.8 eV is HSE06's by our DFT code.", "As the Fermi level rises through the gap, the defect's charge goes from +1 to −1. (+1/−1) lies 2.64 eV above the valence-band top and 0.12 eV below the conduction-band bottom. It takes more than one electron at once, but there the charge 0 lies 0.09 eV higher by a hydrogen-like estimate, so near that a negative U isn't shown.", "Counting from the valence-band top, the study from r²SCAN's energies, in the same gap, has (+1/−1) at 2.54 eV.", "At a charge of +1, it has 4 S at 2.42 Å and 4 Cu at 2.99 Å, where Cu had 4 S at 2.42 Å and 4 Cu at 2.89 Å. At a charge of −1, it has 4 S at 2.52 to 2.67 Å and 3 Cu at 2.62 to 2.93 Å, where Cu had 4 S at 2.42 Å and 4 Cu at 2.89 Å (of which 2 Cu are now 3.16 to 3.37 Å away), and lies 0.5 Å off the site, and one Cu atom has moved 1.1 Å towards the defect's site.", "At a charge of −1 the extra electrons spread widely from each of the search's usual starting structures that settled in PBEsol, whose conduction band lies too low. So four distorted starting structures were relaxed again at a k-point where that band lies 0.44 eV higher. The lowest structure that kept those electrons localised was relaxed in r²SCAN at the usual k-point, and kept them there too.", "HSE06 often makes so wide a gap too narrow, by a few tenths of an eV or, in the widest, by over 2 eV, so levels may lie further from one edge or both than is given, and one just inside the true gap may be missed."]}, "run_times": {"this_property": ["Our DFT code, r²SCAN single point (8 atoms, 64 k-points): 16 s on 4 vCPUs (AMD EPYC 7R43).", "Our DFT code, HSE06 single point (8 atoms, 64 k-points): 10 s on 16 vCPUs (AMD EPYC).", "Our DFT code, r²SCAN single point with band energies (8 atoms, 128 k-points, bands at 4 k-points): 4 s on 4 vCPUs (AMD EPYC 9R45).", "Our DFT code, r²SCAN DFPT Γ-point phonons, permittivity and Born charges with their ground state (8 atoms, 100 k-points, further k-points of its own for the field's response): 63 s on 4 vCPUs (Intel Xeon 6975P-C).", "pydefect, finite-size charge corrections, 16 runs: 2 to 3 s each on 4 vCPUs (AMD EPYC), summing to 42 s.", "Its runs, timed or not, include those on the perfect crystal, and the semilocal search for the defect's structures."]}}